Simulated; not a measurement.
{"formula": "MnTa2Se6", "space_group": "C2/m", "property": "magnetic ground state among collinear orders", "method": {"name": "r²SCAN+rVV10", "program": "dft", "known_error": "On metals of V to Ni other than oxides and halides in our tests, it told rightly whether a magnet has a net moment or is an antiferromagnet in 82 of 96, made strong magnets' net moments 14% too large on average, and gave moments to 13 of 22 that have no magnetic order. Its competing phases and elements may have used one too. Put on one zero, their energies agreed within 0.13 meV per atom in nine of ten, but about one magnetic run in fifty ended in another state."}, "notes": ["The moments are spins alone, and a site's is that within a sphere whose radius is about 0.4 of its atom's shortest bond.", "A label such as Se2 counts that element's sites, in the structure's order.", "The values with spin–orbit coupling rest on a further run, with no atom moved and the spins started along c. All the others leave it out.", "The polarisation is averaged over about 0.1 eV.", "Moments that are too large can reverse the polarisation's sign, as they do in iron.", "In our tests, without rVV10, r²SCAN made most magnetic metals' net moments too large, a few by over half. A weak moment can be several times too large, and even a large one may not be real.", "Without a U, r²SCAN+rVV10 can turn an insulating sulfide or selenide with moments into a metal, as r²SCAN did GaV₄S₈ in our tests, though most such metals had no gap in HSE06 either."], "caution": "Some of these results are doubtful; see the notes after them.", "values": {"magnetic_order": "ferromagnetic", "kind_of_order_is_decided_in_this_method": false, "net_moment_μB_per_formula_unit": 3.68, "magnetisation_T": 0.22, "site_moments_μB": {"Mn": 3.39, "Ta": 0.16, "Se2": -0.06, "Se3": -0.09}, "spin_polarisation_at_fermi_level_percent": 7, "with_spin_orbit": {"sizes_of_spin_moments_μB": {"Mn": 3.41, "Ta": 0.19}, "net_spin_moment_μB_per_formula_unit": 3.8}, "without_it_on_the_same_k_points": {"sizes_of_spin_moments_μB": {"Mn": 3.41, "Ta": 0.19}, "net_spin_moment_μB_per_formula_unit": 3.79}, "list_of_orders": [{"order": "parallel spins", "energy_meV_per_magnetic_atom": 0}, {"order": "spins opposed in none of the Mn–Mn pairs at 3.52 Å, all at 7.11 Å and all at 8.55 Å", "energy_meV_per_magnetic_atom": 6.0}, {"order": "spins opposed in none of the Mn–Mn pairs at 3.52 Å, none at 7.11 Å and all at 8.55 Å", "energy_meV_per_magnetic_atom": 7.9}, {"order": "spins opposed in none of the Mn–Mn pairs at 3.52 Å, half at 7.11 Å and none at 8.55 Å", "energy_meV_per_magnetic_atom": 15.8}, {"order": "spins opposed in all of the Mn–Mn pairs at 3.52 Å, half at 7.11 Å and all at 8.55 Å", "energy_meV_per_magnetic_atom": 28}]}, "structure": {"cell": {"a": 13.77, "b": 3.522, "c": 8.551, "beta": 107.68}, "sites": [["Mn", "2a", 0, 0, 0], ["Ta", "4i", 0.3281, 0, 0.6508], ["Se", "4i", 0.132, 0, 0.5432], ["Se", "4i", 0.1893, 0, 0.1365], ["Se", "4i", 0.4772, 0, 0.1928]], "relaxed_in": "r²SCAN+rVV10", "starting_structure": "a calculated one from the Alexandria database"}, "ground_state": {"method": "r²SCAN+rVV10", "program": "dft", "energy_above_hull_meV_per_atom": 30}, "notes_on_the_results": {"notes": ["By their coarse meshes of k-points, the list's energies can be several meV off.", "The magnetic order is undecided, since the lowest states are too close to rank with confidence. One of them has opposed spins and no net moment, and the values are for another.", "This is the lowest state found from 13 collinear starts. The list's distances and energies, per Mn, are from rougher runs with fewer k-points, on the structure relaxed from parallel spins. With the two compared states relaxed and with the full k-points, the best other state (spins opposed in none of the pairs at 3.52 Å, none at 7.11 Å and all at 8.55 Å) lies 1.1 meV per Mn higher. The list leaves out further states, from +18.4 up."]}}